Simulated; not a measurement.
{"material": "amorphous W₇₅Zr₂₅", "nominal_atomic_percent": {"W": 75.0, "Zr": 25.0}, "how_its_cells_were_made": "The learned potential PET-MAD-S 1.6 cooled 6 melts of about 100 atoms (starting temperature 3000 to 3500 K) at 23 to 220 K/ps, with its pressure corrected to DFT's, to 45% of their starting temperature, and then to 300 K in a few ps. VASP, in r²SCAN at one k-point, without spin, then relaxed each glass's atoms and volume at 0 K. So fast a quench leaves more disorder than a real glass has, and the composition may really crystallise or unmix.", "cells": 6, "density": {"method": "The volume that VASP's r²SCAN gave after the learned potential's quench.", "known_error": "Against 31 measured amorphous metals it was 3% high on average, and its root-mean-square error in a change was 9%.", "g_per_cm3": 14.8}, "resistivity": {"method": "Calculated by the Kubo–Greenwood formula, in r²SCAN without spin, by our plane-wave PAW DFT code, at 500 eV on a shifted 3×3×3 mesh. The formula's delta function is broadened to a half-width of 0.1 eV at 1/e of its height. The cells' conductivities are averaged over the axes and then over the cells. The structure is VASP's relaxed one, with no thermal motion, so the temperature enters only by the Fermi function. Spin–orbit coupling, localisation beyond the cell, and a real sample's impurities, voids and surfaces are left out.", "known_error": "It narrowly missed our bar on 93 measured amorphous metals with under 40% of Mn, Fe and Co. It was about 10% low on average, and the root-mean-square error of the logarithm was 26% (32% among films), against 53% for one constant. By a split made afterwards, the 71 that are based on transition metals give 21% against 28%, with 83% of clearly different pairs in the right order, where our bar is 85%. All ten that measure over 300 µΩ cm came out at 0.4 to 0.7 of that. Only one of the 93 held nitrogen, and none was a boride or phosphide of an early transition metal.", "numerical_tests": "In tests on other cells, a 4×4×4 mesh moved seven resistivities by −2 to +7%. In PBEsol, 200 atoms moved three glasses' by about 1%, and raised a better conductor's by 19%. Our own sum on VASP's matrix elements agreed within 3% in three cells, in r²SCAN and PBEsol.", "cautions": ["Some of these results are doubtful; see the notes after them."], "at_300_k_microohm_cm": 144.0, "its_standard_error_over_the_cells": 2.0, "by_cell_microohm_cm": {"1": 140.0, "2": 151.0, "3": 142.0, "4": 137.0, "5": 148.0, "6": 148.0}, "at_other_broadenings_microohm_cm": {"0.05 eV": 147.0, "0.2 eV": 141.0, "0.4 eV": 138.0}, "notes_on_the_results": {"cautions": ["In cells 1 and 6, Bragg reflections are stronger than in most of our glasses, and such partial order can lower the resistivity.", "In cells 5 and 6, the program found no broadening at which the conductivity is level at 300 K.", "Among the checked alloys that were calculated at 100 to 200 µΩ cm, one constant did as well as this method (22%), so a small difference from another such alloy may not be real."]}}, "thermal_conductivity": {"method": "The electrons' part is from the same Kubo–Greenwood sums, in r²SCAN without spin, by our plane-wave PAW DFT code. The vibrations' part is by the harmonic theory of Allen and Feldman, in r²SCAN without spin, by our plane-wave PAW DFT code. That relaxed the atoms of cells 1 and 2 again, and found the force constants by perturbation theory, at 500 eV and Γ with the levels smeared by 0.2 eV. They were interpolated to 4×4×4 wavevectors, and the theory's delta function was given a standard deviation of 0.45 meV. The structure is frozen at every temperature. Anharmonicity and the long free paths of sound waves are left out.", "known_error": "It failed our check on 17 totals from laboratories, with a root-mean-square error of the logarithm of 44%, against 42% for a guess from one resistivity for all. Without one paper's three Fe–Sn films, whose values are indirect, those are 27 and 39%. By a split made afterwards, the seven non-magnetic ones, all bulk glasses of Zr or Pd, give 9 and 15%, but are too few to judge by. The electrons' part has the resistivity's error. In five non-magnetic glasses the vibrations' part was 0.4 to 0.8 of what the measured total leaves after the Wiedemann–Franz law. Only room temperature was compared.", "total_at_300_k_w_per_m_k": 5.63, "electrons_part_at_300_k_w_per_m_k": 5.07, "their_lorenz_number_v2_per_k2": 2.44e-08, "vibrations_part_at_300_k_w_per_m_k": 0.55, "total_by_temperature_w_per_m_k": {"100 K": 2.15, "150 K": 3.05, "200 K": 3.91, "250 K": 4.77, "300 K": 5.63, "400 K": 7.37, "500 K": 9.13, "600 K": 10.9}}, "thermopower": {"method": "The same Kubo–Greenwood sums, in r²SCAN without spin, by our plane-wave PAW DFT code.", "known_error": "It isn't converged in the mesh or the broadening, and halving or doubling that flipped its sign in about a third of 270 alloys. In three papers' nine glasses, eight of them based on Ca or Ga, its sign was right, and its root-mean-square error was 4 µV/K, against 6 for guessing zero. It didn't follow their changes with composition.", "at_300_k_microvolt_per_k": 1.6, "its_standard_error_over_the_cells": 0.7, "at_other_broadenings_microvolt_per_k": {"0.05 eV": 3.5, "0.2 eV": 1.4}}, "density_of_states": {"method": "Our sums over the same levels, in r²SCAN without spin, by our plane-wave PAW DFT code, each broadened by exp(−x²/s²) with s = 0.15 eV, and counting both spins.", "known_error": "It wasn't checked against measurements. A measured Sommerfeld coefficient is larger than the bare one, by the electrons' coupling to vibrations and spins.", "at_the_fermi_level_per_ev_and_atom": 0.78, "bare_sommerfeld_coefficient_mj_per_k2_and_mole_of_atoms": 1.8, "by_depth_below_the_fermi_level_per_ev_and_atom": {"0.5 eV": 0.92, "1 eV": 1.07, "1.5 eV": 1.18, "2 eV": 1.27, "2.5 eV": 1.26, "3 eV": 1.05, "3.5 eV": 0.76, "4 eV": 0.82, "4.5 eV": 0.73, "5 eV": 0.64, "5.5 eV": 0.33, "6 eV": 0.17, "6.5 eV": 0.14, "7 eV": 0.1, "7.5 eV": 0.08, "8 eV": 0.05}}, "thermodynamics": {"method": "Our harmonic sums over the modes of cells 1 and 2, in r²SCAN without spin, by our plane-wave PAW DFT code, at constant volume and with no part for electrons or spins.", "known_error": "They weren't checked against measurements. They leave out anharmonicity, expansion, the glass transition and the configurational entropy.", "heat_capacity_j_per_g_k": {"100 K": 0.112, "150 K": 0.133, "200 K": 0.142, "250 K": 0.146, "300 K": 0.149, "400 K": 0.152, "500 K": 0.153, "600 K": 0.154}, "vibrational_entropy_at_300_k_j_per_k_and_mole_of_atoms": 38.1, "zero_point_energy_mev_per_atom": 25.6}, "notes_on_the_results": {"remarks": ["2 of the 6 melts showed Bragg peaks at first, and ended amorphous only when cooled again, faster."]}, "run_times": ["r²SCAN ground state and Kubo–Greenwood sums in our DFT code, 6 runs (100 atoms): 347 to 420 s each on 16 vCPUs (AMD EPYC).", "r²SCAN relaxation, perturbation theory and Allen–Feldman sums in our DFT code, 2 runs (100 atoms): 1,020 to 1,045 s each on 16 vCPUs (AMD EPYC)."]}